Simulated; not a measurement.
{"material": "amorphous B₀.₇Sc₀.₃O₁.₅ on AlGaAs₂", "family": "amorphous insulators on silicon, germanium and other cubic channels", "design": {"channel": "AlGaAs2", "host": "B", "guest": "Sc", "share": 0.3, "nitrogen": 0}, "what": "one periodic stack of amorphous B₀.₇Sc₀.₃O₁.₅ and AlGaAs₂(001), with two interfaces", "formula": "Al24Ga24Sc18As40B42O102", "method": "A stack is periodic, with two abrupt interfaces on AlGaAs₂(001), and has no native oxide, interlayer, hydrogen or fixed charge. Both of the channel's faces end in Al and Ga. The insulator has just enough extra anions to take the electrons of the faces' cut bonds. The channel is an unstrained, ordered cell of eight atoms, and not a random alloy. The insulator was melted and quenched between the faces by the learned potential PET-MAD, with every mass set to 25 u, under restraints that keep the channel whole, its back bonds free of anions, the anions apart and the film unpolarised. Then r²SCAN relaxed it for up to about eight steps at one k-point, with the channel's inner planes held, and lined up the two sides by the potentials at their atoms. The insulator's edges are medians over 6 cells of the glass alone, which PET-MAD quenched and r²SCAN relaxed. They are from PBE0 with 1/ε∞ of exact exchange, in one snapshot of PET-MAD's zero-point and 300 K vibrations. The channel's edges are HSE06's at r²SCAN's lattice, with the valence edge raised as spin–orbit coupling raises r²SCAN's. The code is our DFT code, but for the channel's lattice and spin–orbit shift and the glass's ε∞, which are VASP's.", "check_against_measurements": {"summary": "This method failed its check, against internal photoemission from one group on 12 channels and photoemission from seven groups on silicon. Between channels, a change in the insulator's conduction edge over the channel's valence edge was 0.68 eV off (root mean square), where 0.5 was allowed and predicting no change gives 0.70. A change of insulator was 0.69 eV off for electrons, against 0.64, and 0.87 for holes, against 0.92. Without silica, both were about twice as far off as predicting no change. Against internal photoemission, the conduction edges of insulators other than silica lay 0.5 eV too low on silicon, on average, and 0.5 eV too high on germanium. Barriers for holes were 0.7 eV too high on average, and Al₂O₃'s and HfO₂'s on silicon 0.9 to 2.3 eV too high. Nine of the alloy channels weren't compared, SiGe among them. The channel's gap, which the barrier for electrons subtracts, is unchecked, as are the density, the permittivity and the bonds.", "properties": {}}, "caveats": ["The potential feels no long-range field, and it sets where the ions near the interface end up, and so the interface's dipole. Melting eight pairs again in r²SCAN moved their mean barriers by up to 0.7 eV, and the standard errors leave that out.", "A stack has a gap if r²SCAN gives it over 0.3 eV at its one k-point. The others are averaged in, and the mean is unsound if they are the majority.", "By our own rule, a cell is partly crystallised if its cations' strongest Bragg peak is over half a perfect crystal's. Glassy ones have 0.15 to 0.4 of it, and some lie between.", "The hybrid's gaps of these glasses can miss those of real films by about 2 eV either way. Silica's is 9.9 eV against a measured 8.9 (Afanas'ev and Stesmans, 2000)."], "this_stack": {"electron_barrier_ev": 2.495, "hole_barrier_ev": 4.003, "r2scan_gap_at_one_k_point_ev": 2.162}, "mean_of_all_stacks": {"electron_barrier_ev": 2.104, "hole_barrier_ev": 4.394, "percent_with_a_gap": 100.0}, "partly_crystallised": false, "strongest_bragg_peak_of_the_cations": 0.182, "mean_atom_of_the_channel_faces": {"bonds_to_insulator_anions": 2.062, "bonds_to_insulator_cations": 0.125, "bonds_along_the_face": 0.0, "share_with_under_four_bonds": 0.062}, "largest_force_left_ev_angstrom": 0.273, "quench_ps": 14.4, "structure_from_learned_potential": {"lattice_angstrom": [[11.347, 0.0, 0.0], [0.0, 11.347, 0.0], [0.0, 0.0, 31.397]], "sites_fractional": [["Al", 0.0432, 0.0232, 0.4565], ["Ga", 0.2412, 0.2257, 0.4274], ["Al", 0.972, 0.4526, 0.4592], ["Ga", 0.2226, 0.8011, 0.458], ["Al", 0.5078, 0.9201, 0.4736], ["Ga", 0.7628, 0.2597, 0.4456], ["Al", 0.5221, 0.5172, 0.4517], ["Ga", 0.7363, 0.7148, 0.4532], ["As", 0.1202, 0.3835, 0.4046], ["As", 0.3974, 0.1044, 0.4069], ["As", 0.1213, 0.8905, 0.4], ["As", 0.3709, 0.6334, 0.4122], ["As", 0.6216, 0.3737, 0.4059], ["As", 0.8838, 0.1178, 0.4074], ["As", 0.6262, 0.8635, 0.4097], ["As", 0.8848, 0.6103, 0.412], ["Al", 0.9978, 0.2481, 0.3608], ["Ga", 0.2579, 0.0061, 0.3588], ["Al", 0.999, 0.7468, 0.3627], ["Ga", 0.258, 0.5104, 0.363], ["Al", 0.498, 0.2461, 0.3611], ["Ga", 0.7497, 0.9973, 0.3636], ["Al", 0.496, 0.7442, 0.3636], ["Ga", 0.7509, 0.5004, 0.3622], ["As", 0.1246, 0.125, 0.3162], ["As", 0.3754, 0.375, 0.3162], ["As", 0.1246, 0.625, 0.3162], ["As", 0.3754, 0.875, 0.3162], ["As", 0.6246, 0.125, 0.3162], ["As", 0.8754, 0.375, 0.3162], ["As", 0.6246, 0.625, 0.3162], ["As", 0.8754, 0.875, 0.3162], ["Al", 0.0, 0.0, 0.2711], ["Ga", 0.25, 0.25, 0.2711], ["Al", 0.0, 0.5, 0.2711], ["Ga", 0.25, 0.75, 0.2711], ["Al", 0.5, 0.0, 0.2711], ["Ga", 0.75, 0.25, 0.2711], ["Al", 0.5, 0.5, 0.2711], ["Ga", 0.75, 0.75, 0.2711], ["As", 0.1246, 0.375, 0.2259], ["As", 0.3754, 0.125, 0.2259], ["As", 0.1246, 0.875, 0.2259], ["As", 0.3754, 0.625, 0.2259], ["As", 0.6246, 0.375, 0.2259], ["As", 0.8754, 0.125, 0.2259], ["As", 0.6246, 0.875, 0.2259], ["As", 0.8754, 0.625, 0.2259], ["Al", 0.0, 0.25, 0.1807], ["Ga", 0.25, 0.0, 0.1807], ["Al", 0.0, 0.75, 0.1807], ["Ga", 0.25, 0.5, 0.1807], ["Al", 0.5, 0.25, 0.1807], ["Ga", 0.75, 0.0, 0.1807], ["Al", 0.5, 0.75, 0.1807], ["Ga", 0.75, 0.5, 0.1807], ["As", 0.1246, 0.125, 0.1355], ["As", 0.3754, 0.375, 0.1355], ["As", 0.1246, 0.625, 0.1355], ["As", 0.3754, 0.875, 0.1355], ["As", 0.6246, 0.125, 0.1355], ["As", 0.8754, 0.375, 0.1355], ["As", 0.6246, 0.625, 0.1355], ["As", 0.8754, 0.875, 0.1355], ["Al", 0.0066, 0.9936, 0.0914], ["Ga", 0.2437, 0.2528, 0.0928], ["Al", 0.0033, 0.4958, 0.0891], ["Ga", 0.2513, 0.7467, 0.0905], ["Al", 0.5059, 0.9983, 0.0913], ["Ga", 0.7486, 0.2522, 0.0886], ["Al", 0.5072, 0.4998, 0.0878], ["Ga", 0.7551, 0.7468, 0.0892], ["As", 0.1125, 0.3534, 0.0424], ["As", 0.3802, 0.1374, 0.0528], ["As", 0.1348, 0.876, 0.0441], ["As", 0.3763, 0.6269, 0.0433], ["As", 0.6373, 0.3819, 0.0393], ["As", 0.8766, 0.1148, 0.0499], ["As", 0.6273, 0.8716, 0.0458], ["As", 0.8965, 0.6345, 0.0441], ["Al", 0.9883, 0.2094, 0.995], ["Ga", 0.2905, 0.9899, 0.009], ["Al", 0.9848, 0.7915, 0.9959], ["Ga", 0.2477, 0.4815, 0.0075], ["Al", 0.4744, 0.2704, 0.003], ["Ga", 0.7686, 0.9863, 0.0022], ["Al", 0.4826, 0.7791, 0.9993], ["Ga", 0.7837, 0.5114, 0.9968], ["O", 0.6701, 0.0036, 0.615], ["O", 0.8631, 0.6378, 0.889], ["O", 0.5004, 0.0908, 0.7224], ["B", 0.5142, 0.4001, 0.5357], ["O", 0.1374, 0.6829, 0.4813], ["B", 0.0715, 0.9797, 0.5273], ["O", 0.7916, 0.3051, 0.7665], ["Sc", 0.4262, 0.7269, 0.8896], ["O", 0.1623, 0.6795, 0.8103], ["B", 0.7839, 0.286, 0.8707], ["B", 0.8422, 0.2301, 0.6112], ["O", 0.5105, 0.6371, 0.7304], ["O", 0.3772, 0.5412, 0.9271], ["B", 0.65, 0.1123, 0.6339], ["O", 0.3663, 0.024, 0.6725], ["B", 0.7855, 0.5468, 0.6642], ["O", 0.4346, 0.8111, 0.7641], ["O", 0.7934, 0.7864, 0.5117], ["O", 0.9738, 0.0452, 0.5092], ["O", 0.6203, 0.6193, 0.475], ["O", 0.7784, 0.922, 0.6728], ["O", 0.4957, 0.1321, 0.8861], ["O", 0.6514, 0.4052, 0.6101], ["Sc", 0.9473, 0.237, 0.7921], ["O", 0.157, 0.319, 0.6044], ["O", 0.0094, 0.0876, 0.6908], ["O", 0.7054, 0.9407, 0.809], ["O", 0.0012, 0.3179, 0.9162], ["O", 0.1553, 0.4169, 0.6717], ["B", 0.1071, 0.7701, 0.8294], ["B", 0.0714, 0.3621, 0.8817], ["O", 0.5685, 0.7862, 0.8222], ["O", 0.7304, 0.9831, 0.5227], ["Sc", 0.1528, 0.4045, 0.5465], ["O", 0.3566, 0.6733, 0.8378], ["B", 0.282, 0.6607, 0.8048], ["B", 0.8888, 0.3572, 0.9388], ["O", 0.0641, 0.2586, 0.5246], ["O", 0.4903, 0.4769, 0.6499], ["O", 0.4808, 0.4752, 0.5736], ["O", 0.5199, 0.1663, 0.9667], ["O", 0.623, 0.16, 0.78], ["B", 0.0612, 0.9235, 0.6093], ["Sc", 0.9413, 0.9203, 0.6899], ["O", 0.1212, 0.1348, 0.7536], ["B", 0.9618, 0.5574, 0.6148], ["O", 0.9828, 0.272, 0.7271], ["O", 0.6446, 0.3906, 0.5346], ["O", 0.0419, 0.1119, 0.9544], ["O", 0.6835, 0.2297, 0.859], ["O", 0.7725, 0.7704, 0.8422], ["O", 0.1828, 0.5512, 0.9583], ["Sc", 0.0057, 0.5846, 0.9161], ["Sc", 0.9853, 0.1444, 0.8861], ["O", 0.6554, 0.6762, 0.8954], ["Sc", 0.0585, 0.1788, 0.6283], ["B", 0.0499, 0.8741, 0.7598], ["O", 0.2868, 0.3509, 0.723], ["B", 0.7428, 0.0046, 0.9083], ["B", 0.0422, 0.1686, 0.7229], ["Sc", 0.211, 0.1654, 0.8128], ["O", 0.5577, 0.06, 0.4876], ["O", 0.8064, 0.3097, 0.5743], ["O", 0.7244, 0.6457, 0.6524], ["B", 0.5981, 0.1405, 0.7375], ["O", 0.1506, 0.1426, 0.468], ["O", 0.1935, 0.2095, 0.6766], ["O", 0.871, 0.2824, 0.9736], ["O", 0.4177, 0.9119, 0.9842], ["B", 0.3728, 0.2186, 0.536], ["O", 0.468, 0.2827, 0.5413], ["B", 0.68, 0.8334, 0.8254], ["B", 0.3528, 0.8335, 0.5331], ["O", 0.4845, 0.357, 0.7437], ["Sc", 0.887, 0.9669, 0.8136], ["Sc", 0.4997, 0.0091, 0.9313], ["O", 0.5238, 0.3971, 0.9277], ["O", 0.8983, 0.4784, 0.9533], ["O", 0.2937, 0.9128, 0.5586], ["B", 0.733, 0.9169, 0.6337], ["Sc", 0.8938, 0.203, 0.5275], ["O", 0.7505, 0.8154, 0.6072], ["Sc", 0.8979, 0.791, 0.5679], ["O", 0.0779, 0.7685, 0.8722], ["O", 0.5882, 0.8309, 0.5114], ["O", 0.3226, 0.6366, 0.7648], ["B", 0.7023, 0.698, 0.6137], ["O", 0.0686, 0.8631, 0.8045], ["Sc", 0.2067, 0.0304, 0.6921], ["B", 0.2817, 0.0291, 0.5502], ["O", 0.2392, 0.0409, 0.9566], ["O", 0.0414, 0.9112, 0.5651], ["O", 0.5307, 0.7361, 0.9481], ["B", 0.3706, 0.969, 0.8502], ["B", 0.7015, 0.8668, 0.5166], ["O", 0.0149, 0.0887, 0.8279], ["B", 0.2159, 0.3227, 0.691], ["B", 0.1482, 0.5834, 0.5032], ["B", 0.5383, 0.4546, 0.6122], ["O", 0.7038, 0.1697, 0.7176], ["O", 0.6434, 0.9574, 0.8899], ["O", 0.1211, 0.2709, 0.8581], ["O", 0.9141, 0.1404, 0.5902], ["B", 0.2732, 0.6059, 0.9367], ["O", 0.8864, 0.272, 0.8502], ["O", 0.3935, 0.7327, 0.5466], ["O", 0.7385, 0.4684, 0.693], ["O", 0.4711, 0.4679, 0.5005], ["O", 0.1168, 0.9153, 0.4924], ["O", 0.2377, 0.5417, 0.527], ["O", 0.7317, 0.1746, 0.4969], ["B", 0.1281, 0.0307, 0.9442], ["O", 0.6835, 0.612, 0.9698], ["O", 0.2736, 0.0311, 0.8443], ["O", 0.3623, 0.8677, 0.4882], ["O", 0.0815, 0.4772, 0.8752], ["O", 0.1683, 0.0748, 0.5412], ["O", 0.8345, 0.1074, 0.7784], ["O", 0.9894, 0.8494, 0.6313], ["O", 0.3757, 0.3861, 0.9804], ["B", 0.6992, 0.3705, 0.572], ["O", 0.8712, 0.8795, 0.9833], ["B", 0.4682, 0.0795, 0.6797], ["O", 0.5403, 0.1324, 0.65], ["B", 0.1589, 0.1867, 0.5118], ["O", 0.0696, 0.5006, 0.6076], ["B", 0.6314, 0.6697, 0.9388], ["O", 0.7805, 0.3396, 0.9101], ["O", 0.9002, 0.5277, 0.6508], ["B", 0.4253, 0.44, 0.9438], ["O", 0.0909, 0.9476, 0.9137], ["O", 0.0476, 0.5052, 0.5039], ["Sc", 0.6029, 0.2494, 0.9179], ["O", 0.4016, 0.9054, 0.886], ["O", 0.2776, 0.717, 0.9238], ["O", 0.0423, 0.7563, 0.9443], ["O", 0.2662, 0.2601, 0.5184], ["O", 0.9248, 0.6339, 0.585], ["O", 0.9186, 0.2855, 0.6428], ["O", 0.374, 0.1029, 0.55], ["B", 0.3745, 0.3167, 0.7522], ["B", 0.6673, 0.0735, 0.5025], ["O", 0.6434, 0.653, 0.5819], ["O", 0.8783, 0.3415, 0.4762], ["O", 0.1325, 0.0052, 0.6279], ["B", 0.4863, 0.8519, 0.7989], ["B", 0.7465, 0.1906, 0.7649], ["Sc", 0.5504, 0.4828, 0.7076], ["B", 0.7662, 0.6897, 0.8759], ["Sc", 0.5992, 0.0774, 0.8381], ["B", 0.1267, 0.4117, 0.6304], ["O", 0.8436, 0.0243, 0.8847], ["O", 0.9298, 0.884, 0.7534], ["O", 0.1225, 0.8901, 0.7262], ["O", 0.3401, 0.2506, 0.7864], ["B", 0.4267, 0.6899, 0.7521], ["O", 0.4561, 0.9636, 0.8156], ["Sc", 0.5287, 0.6317, 0.5354], ["O", 0.7366, 0.1957, 0.6354], ["B", 0.075, 0.828, 0.9107], ["Sc", 0.8178, 0.3043, 0.6967], ["O", 0.7178, 0.0483, 0.9488]]}, "structure_after_r2scan": {"lattice_angstrom": [[11.347, 0.0, 0.0], [0.0, 11.347, 0.0], [0.0, 0.0, 31.397]], "sites_fractional": [["Al", 0.0257, 0.0236, 0.4587], ["Ga", 0.2279, 0.2221, 0.4348], ["Al", 0.9672, 0.4615, 0.4579], ["Ga", 0.249, 0.7685, 0.4428], ["Al", 0.4834, 0.945, 0.4666], ["Ga", 0.7596, 0.2641, 0.4436], ["Al", 0.5198, 0.5131, 0.45], ["Ga", 0.7152, 0.723, 0.4557], ["As", 0.116, 0.3802, 0.4062], ["As", 0.3824, 0.1064, 0.4077], ["As", 0.1189, 0.8909, 0.4028], ["As", 0.3765, 0.6251, 0.4064], ["As", 0.62, 0.3753, 0.4038], ["As", 0.8787, 0.1176, 0.4071], ["As", 0.6182, 0.8684, 0.4083], ["As", 0.8727, 0.6202, 0.414], ["Al", 0.9966, 0.246, 0.3607], ["Ga", 0.251, 0.0025, 0.3589], ["Al", 0.9969, 0.7489, 0.364], ["Ga", 0.2502, 0.5017, 0.3613], ["Al", 0.4936, 0.243, 0.3616], ["Ga", 0.7469, 0.9957, 0.3628], ["Al", 0.4994, 0.7478, 0.3608], ["Ga", 0.7521, 0.5038, 0.3622], ["As", 0.1246, 0.125, 0.3162], ["As", 0.3754, 0.375, 0.3162], ["As", 0.1246, 0.625, 0.3162], ["As", 0.3754, 0.875, 0.3162], ["As", 0.6246, 0.125, 0.3162], ["As", 0.8754, 0.375, 0.3162], ["As", 0.6246, 0.625, 0.3162], ["As", 0.8754, 0.875, 0.3162], ["Al", 0.0, 0.0, 0.2711], ["Ga", 0.25, 0.25, 0.2711], ["Al", 0.0, 0.5, 0.2711], ["Ga", 0.25, 0.75, 0.2711], ["Al", 0.5, 0.0, 0.2711], ["Ga", 0.75, 0.25, 0.2711], ["Al", 0.5, 0.5, 0.2711], ["Ga", 0.75, 0.75, 0.2711], ["As", 0.1246, 0.375, 0.2259], ["As", 0.3754, 0.125, 0.2259], ["As", 0.1246, 0.875, 0.2259], ["As", 0.3754, 0.625, 0.2259], ["As", 0.6246, 0.375, 0.2259], ["As", 0.8754, 0.125, 0.2259], ["As", 0.6246, 0.875, 0.2259], ["As", 0.8754, 0.625, 0.2259], ["Al", 0.0, 0.25, 0.1807], ["Ga", 0.25, 0.0, 0.1807], ["Al", 0.0, 0.75, 0.1807], ["Ga", 0.25, 0.5, 0.1807], ["Al", 0.5, 0.25, 0.1807], ["Ga", 0.75, 0.0, 0.1807], ["Al", 0.5, 0.75, 0.1807], ["Ga", 0.75, 0.5, 0.1807], ["As", 0.1246, 0.125, 0.1355], ["As", 0.3754, 0.375, 0.1355], ["As", 0.1246, 0.625, 0.1355], ["As", 0.3754, 0.875, 0.1355], ["As", 0.6246, 0.125, 0.1355], ["As", 0.8754, 0.375, 0.1355], ["As", 0.6246, 0.625, 0.1355], ["As", 0.8754, 0.875, 0.1355], ["Al", 0.0063, 0.9943, 0.0917], ["Ga", 0.2436, 0.2528, 0.0937], ["Al", 0.0027, 0.4963, 0.0895], ["Ga", 0.2519, 0.7468, 0.0903], ["Al", 0.5048, 0.9992, 0.0915], ["Ga", 0.7489, 0.2516, 0.0892], ["Al", 0.5052, 0.5015, 0.0879], ["Ga", 0.7533, 0.7484, 0.0889], ["As", 0.1124, 0.3534, 0.0438], ["As", 0.3774, 0.1368, 0.053], ["As", 0.1289, 0.8734, 0.0431], ["As", 0.3789, 0.6321, 0.0424], ["As", 0.6337, 0.3795, 0.0402], ["As", 0.8794, 0.117, 0.0502], ["As", 0.6266, 0.8766, 0.0447], ["As", 0.8945, 0.6334, 0.0441], ["Al", 0.9867, 0.2193, 0.9957], ["Ga", 0.2833, 0.9889, 0.0105], ["Al", 0.9785, 0.788, 0.995], ["Ga", 0.2453, 0.4856, 0.0107], ["Al", 0.4679, 0.2757, 0.0047], ["Ga", 0.7726, 0.989, 0.0029], ["Al", 0.4857, 0.7852, 0.9967], ["Ga", 0.7704, 0.5155, 0.9988], ["O", 0.6497, 0.0016, 0.6211], ["O", 0.8881, 0.6458, 0.8776], ["O", 0.472, 0.0728, 0.722], ["B", 0.4929, 0.3915, 0.5309], ["O", 0.1447, 0.6763, 0.4713], ["B", 0.9922, 0.9635, 0.5252], ["O", 0.751, 0.3055, 0.7628], ["Sc", 0.406, 0.7389, 0.8947], ["O", 0.1531, 0.7081, 0.8046], ["B", 0.7639, 0.2958, 0.8723], ["B", 0.8185, 0.2335, 0.6113], ["O", 0.495, 0.6135, 0.7297], ["O", 0.3659, 0.5505, 0.9298], ["B", 0.6258, 0.1116, 0.6377], ["O", 0.3266, 0.0376, 0.6716], ["B", 0.7414, 0.5324, 0.6638], ["O", 0.4561, 0.7868, 0.7703], ["O", 0.7615, 0.8006, 0.5134], ["O", 0.9367, 0.0619, 0.509], ["O", 0.6018, 0.6216, 0.4763], ["O", 0.7248, 0.8986, 0.6814], ["O", 0.4509, 0.1542, 0.8826], ["O", 0.6023, 0.3883, 0.6091], ["Sc", 0.9023, 0.2513, 0.7916], ["O", 0.1375, 0.3451, 0.6045], ["O", 0.9552, 0.0824, 0.6951], ["O", 0.6734, 0.9512, 0.8187], ["O", 0.9868, 0.3365, 0.916], ["O", 0.1096, 0.4181, 0.6743], ["B", 0.0972, 0.7891, 0.8291], ["B", 0.0707, 0.3693, 0.8834], ["O", 0.5543, 0.7896, 0.8383], ["O", 0.702, 0.9989, 0.5244], ["Sc", 0.1579, 0.4112, 0.5446], ["O", 0.3337, 0.6945, 0.8421], ["B", 0.2697, 0.6739, 0.807], ["B", 0.874, 0.3694, 0.9404], ["O", 0.0501, 0.2688, 0.5295], ["O", 0.4382, 0.4672, 0.6451], ["O", 0.439, 0.4578, 0.5686], ["O", 0.5028, 0.1745, 0.9652], ["O", 0.5858, 0.1599, 0.7794], ["B", 0.0039, 0.9326, 0.6109], ["Sc", 0.8906, 0.9185, 0.6954], ["O", 0.1004, 0.121, 0.7482], ["B", 0.9225, 0.5634, 0.6175], ["O", 0.9567, 0.2681, 0.7294], ["O", 0.6224, 0.3993, 0.5342], ["O", 0.0457, 0.13, 0.9524], ["O", 0.6631, 0.2439, 0.8577], ["O", 0.7667, 0.7972, 0.8522], ["O", 0.1721, 0.554, 0.962], ["Sc", 0.0032, 0.5798, 0.9172], ["Sc", 0.9674, 0.1661, 0.8867], ["O", 0.6907, 0.667, 0.9042], ["Sc", 0.0443, 0.1875, 0.6162], ["B", 0.0078, 0.8778, 0.7624], ["O", 0.2398, 0.3362, 0.7225], ["B", 0.7359, 0.0402, 0.9132], ["B", 0.0073, 0.1598, 0.7235], ["Sc", 0.1764, 0.1582, 0.8111], ["O", 0.5528, 0.0784, 0.4781], ["O", 0.777, 0.318, 0.5765], ["O", 0.6684, 0.6231, 0.6524], ["B", 0.566, 0.1284, 0.7374], ["O", 0.1322, 0.1374, 0.4737], ["O", 0.1438, 0.2083, 0.6719], ["O", 0.874, 0.3062, 0.9784], ["O", 0.4072, 0.9125, 0.9827], ["B", 0.3619, 0.2117, 0.5268], ["O", 0.4613, 0.2696, 0.5326], ["B", 0.6629, 0.8453, 0.8379], ["B", 0.3284, 0.842, 0.5247], ["O", 0.4435, 0.3336, 0.7351], ["Sc", 0.8569, 0.9791, 0.8191], ["Sc", 0.4303, 0.0386, 0.9312], ["O", 0.5163, 0.4091, 0.9277], ["O", 0.8698, 0.4943, 0.949], ["O", 0.2624, 0.9165, 0.5501], ["B", 0.6872, 0.9033, 0.6415], ["Sc", 0.8745, 0.2255, 0.5275], ["O", 0.6924, 0.8043, 0.6133], ["Sc", 0.8408, 0.7926, 0.5735], ["O", 0.0949, 0.7865, 0.8724], ["O", 0.5611, 0.8532, 0.5041], ["O", 0.3205, 0.6286, 0.771], ["B", 0.6504, 0.6844, 0.6153], ["O", 0.0343, 0.8733, 0.8067], ["Sc", 0.1632, 0.0289, 0.6909], ["B", 0.2579, 0.0343, 0.5451], ["O", 0.2438, 0.0573, 0.9558], ["O", 0.9775, 0.9197, 0.5668], ["O", 0.5341, 0.7466, 0.944], ["B", 0.3427, 0.9639, 0.8478], ["B", 0.6706, 0.8849, 0.5149], ["O", 0.9891, 0.1101, 0.8262], ["B", 0.1673, 0.3179, 0.6901], ["B", 0.1489, 0.5884, 0.4992], ["B", 0.4899, 0.4396, 0.6085], ["O", 0.6742, 0.1538, 0.7184], ["O", 0.6204, 0.0205, 0.901], ["O", 0.1113, 0.2709, 0.8621], ["O", 0.8855, 0.1472, 0.5879], ["B", 0.2628, 0.6128, 0.9424], ["O", 0.8659, 0.2986, 0.8504], ["O", 0.3716, 0.7418, 0.5388], ["O", 0.6997, 0.4449, 0.6898], ["O", 0.4514, 0.4588, 0.4951], ["O", 0.0493, 0.9026, 0.4955], ["O", 0.2361, 0.5538, 0.5257], ["O", 0.7201, 0.1892, 0.4957], ["B", 0.1291, 0.0439, 0.9442], ["O", 0.6591, 0.6204, 0.9792], ["O", 0.2434, 0.0197, 0.8389], ["O", 0.342, 0.8758, 0.4802], ["O", 0.0956, 0.4822, 0.8773], ["O", 0.1558, 0.1006, 0.5506], ["O", 0.7973, 0.1142, 0.7826], ["O", 0.9295, 0.8616, 0.6333], ["O", 0.3715, 0.3922, 0.9818], ["B", 0.6663, 0.3698, 0.5727], ["O", 0.8616, 0.8714, 0.9826], ["B", 0.435, 0.0783, 0.6798], ["O", 0.5132, 0.1319, 0.6514], ["B", 0.1414, 0.19, 0.517], ["O", 0.0346, 0.5199, 0.6121], ["B", 0.6352, 0.6747, 0.9426], ["O", 0.7651, 0.3295, 0.9145], ["O", 0.8584, 0.5279, 0.6525], ["B", 0.4187, 0.4496, 0.9456], ["O", 0.09, 0.9507, 0.9198], ["O", 0.0494, 0.5098, 0.5019], ["Sc", 0.5799, 0.2544, 0.9165], ["O", 0.3718, 0.9151, 0.8866], ["O", 0.2683, 0.7273, 0.9335], ["O", 0.0335, 0.7549, 0.9425], ["O", 0.2541, 0.2666, 0.515], ["O", 0.8787, 0.6364, 0.5874], ["O", 0.8998, 0.2856, 0.6414], ["O", 0.3587, 0.0919, 0.5331], ["B", 0.3344, 0.2998, 0.7482], ["B", 0.6528, 0.0894, 0.4999], ["O", 0.6031, 0.6441, 0.5802], ["O", 0.8714, 0.3512, 0.4745], ["O", 0.0849, 0.0057, 0.6281], ["B", 0.4786, 0.84, 0.8069], ["B", 0.7089, 0.1887, 0.7644], ["Sc", 0.5121, 0.4624, 0.7016], ["B", 0.7847, 0.6983, 0.8791], ["Sc", 0.5653, 0.0934, 0.8404], ["B", 0.0916, 0.4277, 0.6323], ["O", 0.8273, 0.0437, 0.8828], ["O", 0.8867, 0.8893, 0.7592], ["O", 0.0733, 0.885, 0.7265], ["O", 0.3073, 0.2383, 0.784], ["B", 0.4271, 0.6715, 0.7567], ["O", 0.4327, 0.9527, 0.8159], ["Sc", 0.4888, 0.6207, 0.5333], ["O", 0.714, 0.196, 0.6376], ["B", 0.077, 0.8322, 0.9123], ["Sc", 0.793, 0.2888, 0.6946], ["O", 0.758, 0.0784, 0.9534]]}, "definitions": "The barrier for holes is the channel's valence edge less the insulator's, and that for electrons is the insulator's conduction edge less the channel's. By our own rule, the glass's valence edge passes over one filled level for every 20 anions, which in oxides usually puts it 0.2 to 0.7 eV under the highest, and with nitrogen can put it further. Its conduction edge passes over up to as many empty levels that are spread over fewer than ten atoms.", "run_times": ["r²SCAN and HSE06 on the channel's crystal in our DFT code (8 atoms): 41 s on 16 vCPUs (AMD EPYC).", "melt, quench and vibrations of the glass with PET-MAD, 6 runs (125 atoms): 2,438 to 2,941 s each on 4 vCPUs (AMD EPYC).", "r²SCAN relaxation of the glass in our DFT code, 6 runs (125 atoms): 363 to 1,267 s each on 16 vCPUs (AMD EPYC, Intel Xeon).", "levels of the glass in our DFT code, once with HSE06 and twice with dielectric-dependent PBE0, 6 runs (125 atoms): 294 to 540 s each on 16 vCPUs (AMD EPYC).", "melt and quench of the insulator on the channel with PET-MAD, 10 runs (250 atoms): 692 to 1,489 s each on 16 vCPUs (AMD EPYC, Intel Xeon).", "r²SCAN relaxation of the stack in our DFT code, 10 runs (250 atoms): 233 to 626 s each on 16 vCPUs (AMD EPYC, Intel Xeon)."]}